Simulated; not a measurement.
{"formula": "HfTiGe2Sb2", "space_group": "P4mm", "property": "electric field gradients and quadrupole couplings", "method": {"name": "r²SCAN", "program": "dft", "known_error": "In our tests on 74 crystals, 83 quadrupole couplings of various elements lay typically 10% from the measured ones, and within 25% four times in five, though small ones can be far off."}, "notes": ["The gradients are for atoms at rest. Vzz is the tensor's principal value of largest size. A coupling is the size of eQVzz/h, for the isotope's tabulated quadrupole moment Q (Stone, IAEA, INDC(NDS)-0833, 2021). A site's number counts its element's sites in the structure's order.", "Spin–orbit coupling is left out, which can move the gradients at and beside Hf and Sb. In our tests it moved some heavy elements' by next to nothing, and Bi's in Bi₂Se₃ by over half."], "caution": "Some of these results are doubtful; see the notes after them.", "values": {"sites": {"Hf": {"Vzz_1e21_V_per_m2": -3.81, "asymmetry": 0.0, "isotope": "177Hf", "quadrupole_coupling_size_MHz": 310, "highest_NQR_line_MHz": 66.5}, "Ti": {"Vzz_1e21_V_per_m2": -1.85, "asymmetry": 0.0, "isotope": "49Ti", "quadrupole_coupling_size_MHz": 11.0, "highest_NQR_line_MHz": 2.36}, "Ge": {"Vzz_1e21_V_per_m2": -15.0, "asymmetry": 0.04, "isotope": "73Ge", "quadrupole_coupling_size_MHz": 70.9, "highest_NQR_line_MHz": 11.8}, "Sb1": {"Vzz_1e21_V_per_m2": 6.9, "asymmetry": 0.0, "Vzz_axis": "along c (towards a neighbouring Hf)", "isotope": "121Sb", "quadrupole_coupling_size_MHz": 90.6, "highest_NQR_line_MHz": 27.2}, "Sb2": {"Vzz_1e21_V_per_m2": 7.69, "asymmetry": 0.0, "Vzz_axis": "along c (towards a neighbouring Ti)", "isotope": "121Sb", "quadrupole_coupling_size_MHz": 101, "highest_NQR_line_MHz": 30.3}}}, "structure": {"cell": {"a": 3.751, "c": 8.426}, "sites": [["Hf", "1a", 0, 0, 0], ["Ti", "1b", 0.5, 0.5, 0.4952], ["Ge", "2c", 0.5, 0, 0.2553], ["Sb", "1a", 0, 0, 0.6251], ["Sb", "1b", 0.5, 0.5, 0.8527]], "relaxed_in": "r²SCAN", "starting_structure": "a calculated one from the Open Quantum Materials Database"}, "ground_state": {"method": "r²SCAN", "program": "dft", "energy_above_hull_meV_per_atom": 17, "magnetic_order": "none"}, "notes_on_the_results": {"notes": ["By Löwdin's projections, Sb1's p orbital along the axis of Vzz holds 1.11 electrons, and the two across it 1.18 each on average; Sb2's p orbital along the axis of Vzz holds 1.14 electrons, and the two across it 1.17 each on average. These counts move charge from anions to cations, so they compare only between sites with like neighbours, and to about 0.03 electron. In our tests an imbalance of under 0.2 electron followed the gradient poorly.", "At Hf, Ti and Ge, a coarser mesh of k-points may change the gradient by up to a quarter, or by 0.04 × 10²¹ V/m² where it is small."]}, "run_times": {"this_property": ["r²SCAN single point with electric field gradients (6 atoms, 3,388 k-points): 22 s on 16 vCPUs (AMD EPYC).", "r²SCAN single point with electric field gradients (6 atoms, 1,568 k-points): 36 s on 4 vCPUs (AMD EPYC).", "r²SCAN single point (6 atoms, 726 k-points): 27 s on 4 vCPUs (AMD EPYC).", "Together these used 10 vCPU-minutes."]}}